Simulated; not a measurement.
{"formula": "Ba4Zr3O10", "space_group": "I4/mmm", "property": "point defect", "of": {"defect": "Ba vacancy", "site": ["Ba", "4e", 0, 0, 0.2963]}, "method": {"name": "r²SCAN supercell at one k-point, searched from several starting structures in PBEsol, corrected for its size, and set against HSE06's band edges", "program": "VASP 6.6.1, with our DFT code for the band edges and the permittivity, and pydefect 0.10.1 for the correction", "known_error": "This sort of defect wasn't checked systematically, but donors' levels deeper than 0.1 eV were 0.4 eV from measured ones on average, and anion vacancies' 0.6 eV, and localised holes were up to 0.8 eV too deep; formation energies were 0.5 eV off for Schottky and Frenkel pairs, nearly all in halides, and a like calculation of neutral oxygen vacancies was 0.8 eV off."}, "notes": ["At a charge of 0 or above, the vacancy's holes can bond the anions around it in many ways. So further starting structures brought those anions together, or moved one towards the empty site. The most promising new structures, if any, were also relaxed in r²SCAN, and count where it finds them clearly lower. A still lower one isn't ruled out.", "The remaining notes are on the crystal's structure and ground state.", "The gap in r²SCAN is typically 20 to 30% too narrow, by our tests."], "caution": "Some of these results are doubtful; see the notes after them.", "values": {"host_band_gap_eV": 4.69, "stable_charges": [2, -1, -2], "further_charges_may_be_stable": true, "transition_levels": [{"charges": "+2/-1", "above_valence_band_eV": 0.3, "below_conduction_band_eV": 4.38}, {"charges": "-1/-2", "above_valence_band_eV": 0.86, "below_conduction_band_eV": 3.83, "kind": "hole localised at the defect"}], "formation_energy_with_fermi_level_at_valence_band_top_eV": {"+2": 3.71, "0": 4.42, "-1": 4.62, "-2": 5.48}, "formation_energy_with_fermi_level_in_mid_gap_eV": 0.79, "growth_for_these_energies": {"favours_the_defect": "most", "chemical_potentials_from_elements_at_0_K_eV": {"Ba": -4.62}, "in_equilibrium_with": ["O₂ gas at 1000 K and 1 bar", "solid BaZrO₃ from the Materials Project"]}, "opposite_growth": {"chemical_potentials_from_elements_at_0_K_eV": {"Ba": 0.0}, "in_equilibrium_with": ["elemental Ba"], "adds_to_formation_energy_eV": 4.62}, "unpaired_electrons": {"+2": 0, "-1": 1, "-2": 0}, "capture_of_a_carrier": {"charge_before": -1, "captures": "electron", "zero_phonon_line_eV": 3.83, "relaxation_energy_eV": 1.29, "mean_phonon_energy_meV": 47, "huang_rhys_factor": 27.4, "classical_barrier_to_nonradiative_capture_eV": 1.25, "emission_peak_if_radiative_eV": 2.54, "emission_width_at_300_K_eV": 0.68}}, "structure": {"cell": {"a": 4.204, "c": 30.258}, "sites": [["Ba", "4e", 0, 0, 0.2963], ["Ba", "4e", 0, 0, 0.4311], ["Zr", "2a", 0, 0, 0], ["Zr", "4e", 0, 0, 0.1399], ["O", "4c", 0, 0.5, 0], ["O", "4e", 0, 0, 0.0695], ["O", "4e", 0, 0, 0.2089], ["O", "8g", 0, 0.5, 0.139]], "relaxed_in": "r²SCAN", "starting_structure": "a calculated one from the Alexandria database"}, "ground_state": {"method": "r²SCAN", "program": "our DFT code", "energy_above_hull_meV_per_atom": 0, "magnetic_order": "none"}, "notes_on_the_results": {"notes": ["Charges from +2 to −2 were calculated, in a supercell of 85 atoms whose images lie 9.4 Å apart. There, at one mean-value k-point, away from Γ, VASP relaxed 28 defect structures with PBEsol, and then, with r²SCAN, the best at each charge that the defect held. A relaxation stops, often at its first step in the second functional, once it is predicted to gain under 4 meV more in the first or 8 meV in the second, and that gain is counted. One that runs out of steps may have up to 50 meV left. The size correction (after Kumagai and Oba) uses a static permittivity of 28 to 47 by axis. Of two sites it is on the one that is lowest at a charge of −2, by 0.56 eV in PBEsol. Its other charges were started only there, and on another site its levels may differ.", "Aligned by the mean electrostatic potential, HSE06's valence-band top lies 0.72 eV below r²SCAN's, and its conduction-band bottom 0.28 eV above r²SCAN's, whose gap is 3.69 eV with the supercell's settings. Unless it is said below, a deep level stays put while those edges move, so its depth changes by that edge's shift.", "The level (+2/−1) is where those two charges cross, but the charge +1 may be stable between them, since its electron might trap itself in so polar a crystal, and no distortion that would trap it was calculated. Whatever that state's energy, the charges +2 and 0 cross 0.36 eV above the valence-band top and 4.33 eV below the conduction-band bottom. At the level (−1/−2) the hole is localised on a single O (one with 4 Ba and 1 Zr neighbours). Its energy is taken from the orbital that it empties, in the distorted cell with that orbital filled, since r²SCAN would spread it out, and moves with the valence-band top from r²SCAN to HSE06.", "At a charge of −2, its 9 nearest O (at first 2.64 to 2.98 Å away) move about 0.15 Å outwards. At a charge of +2, one O atom nearby moves 2.0 Å towards the site, and then has 2 O at 1.50 Å. At a charge of −1 the defect has the localised hole. 75% of its orbital is on one O, with 14% on another O nearby. The first O's bond to Zr, of 2.02 Å, lengthens by 0.19 Å, and its 4 bonds to Ba, of 2.88 Å, change by between −0.06 and +0.30 Å. The O moves 0.27 Å relative to those neighbours.", "At a charge of 0 it or the atoms near it can rearrange, but the best such structure that was found misses being stable by 0.11 eV where it comes nearest: one O atom nearby moves 1.2 Å towards the site, and then has 1 O at 1.52 Å.", "At a charge of −1 the defect can capture an electron from the conduction-band bottom, which frees 3.83 eV. The atoms then move, by 3.7 amu^½ Å in mass-weighted distance, and give 1.29 eV to phonons, so the emission peaks at 2.54 eV. Of that relaxation, 0.32 eV is the correction for the cell's size, mostly for the ions' polarisation beyond it. The motion and its forces are only those within the cell. By the forces that set off that motion, the phonons' mean energy is 47 meV, and so the Huang–Rhys factor is 27. That makes the band 0.58 eV wide at half its height in the cold, and 0.68 eV at 300 K. The two states' parabolas cross 1.2 eV up, which is the classical barrier to capture without light. Any error in HSE06's gap passes into these energies. Stiff modes rule the phonons' mean energy, so the Huang–Rhys factor is a lower bound. In our tests in GaN, this method's emission peaks were 0.15 to 0.9 eV too low.", "These further numbers aren't settled. With a calculated band mass of 0.55 free-electron masses, a hydrogen-like model would bind the electron at a charge of +1 by roughly 0.019 eV.", "With the Fermi level at the valence-band top, Zr on Ba's site and a distant vacancy of Zr together cost 0.8 eV less, so there this vacancy may turn into such a pair. By this method a hole also traps itself in the perfect crystal, by 0.51 eV, so no more than the rest of its depth binds it to the defect.", "O₂ is taken as no richer than at 1000 K and 1 bar, and all else is at 0 K. With the Fermi level less than 1.95 eV below the conduction-band bottom its energy is below zero, so it would form until it had pushed the Fermi level back.", "Only the nearest neighbours are listed, so longer bonds may be left out. HSE06 often makes so wide a gap too narrow, by a few tenths of an eV or, in the widest, by over 2 eV, so levels may lie further from one edge or both than is given, and one just inside the true gap may be missed. The edges' error also passes into the formation energies of charged states, and of those with a shallow or localised carrier."]}, "run_times": {"this_property": ["Our DFT code, r²SCAN single point (17 atoms, 49 k-points): 16 s on 4 vCPUs (Intel Xeon Platinum 8124M).", "Our DFT code, HSE06 single point with band energies (17 atoms, 25 k-points, bands at 3 k-points): 31 s on 16 vCPUs (AMD EPYC).", "Our DFT code, r²SCAN single point with band energies (17 atoms, 81 k-points, bands at 4 k-points): 5 s on 16 vCPUs (AMD EPYC).", "Our DFT code, r²SCAN DFPT Γ-point phonons, permittivity and Born charges with their ground state (17 atoms, 49 k-points, further k-points of its own for the field's response): 30 s on 16 vCPUs (AMD EPYC).", "pydefect, finite-size charge corrections, 31 runs: 2 to 6 s each on 4 vCPUs, summing to 88 s.", "Its runs, timed or not, include those on the perfect crystal, and any on an element, but not those behind its hull of competing phases."]}}